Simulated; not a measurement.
{"formula": "C2H2CaO4", "space_group": "P4_32_12", "property": "electronic permittivity and Born charges", "method": {"name": "HSE06 perturbation theory, with the ions held, on the structure from r²SCAN+rVV10", "program": "dft", "known_error": "In our tests of HSE06 on 19 crystals without moments, the electronic permittivity was typically 2% from the measured one, and at worst 35% too low, but no tested crystal was molecular or hydrogen-bonded."}, "notes": ["The indices and the reflectance, at normal incidence, hold well below the gap and above the vibrations, and the polarisability is by Clausius and Mossotti's relation. A single permittivity is a mean over directions, and the single index and the reflectance follow from the mean electronic permittivity. The principal indices are listed lowest first, and the birefringence is their spread.", "Tensors have x along a and y in the plane of a and b, and a Born tensor is that of the atom at its site's listed position, with a row for each direction of the field. An element's sites are numbered in the structure's order.", "The structure's stability wasn't tested in HSE06.", "The remaining notes are on the crystal's structure and ground state.", "The gap in r²SCAN+rVV10 is typically 20 to 30% too narrow, by our tests."], "values": {"electronic_permittivity": 2.36, "refractive_index": 1.53, "principal_refractive_indices": [1.516, 1.544, 1.544], "birefringence": 0.027, "reflectance_below_the_gap": 0.044, "electronic_polarisability_Å3_per_formula_unit": 7.64, "electronic_permittivity_tensor": [[2.38, 0, 0], [0, 2.38, 0], [0, 0, 2.3]], "born_charges_e": [{"site": "Ca", "mean": 2.56, "tensor": [[2.67, -0.02, 0.02], [-0.02, 2.67, -0.02], [-0.11, 0.11, 2.35]]}, {"site": "H", "mean": 0.03, "tensor": [[0.11, -0.02, 0.12], [-0.03, 0.04, 0.04], [0.1, 0.05, -0.07]]}, {"site": "C", "mean": 1.53, "tensor": [[0.47, 0.1, -0.32], [0.04, 2.91, 0.32], [-0.38, 0.41, 1.2]]}, {"site": "O1", "mean": -1.42, "tensor": [[-2.21, -0.28, -0.76], [-0.03, -0.71, -0.13], [-0.3, -0.23, -1.32]]}, {"site": "O2", "mean": -1.42, "tensor": [[-2.54, -0.3, 0.5], [-0.11, -0.73, 0.09], [-0.07, 0.04, -0.99]]}]}, "structure": {"cell": {"a": 6.793, "c": 8.912}, "sites": [["Ca", "4a", 0.211, 0.211, 0], ["H", "8b", 0.1086, 0.6733, 0.1855], ["C", "8b", 0.1806, 0.701, 0.0766], ["O", "8b", 0.0552, 0.2784, 0.245], ["O", "8b", 0.1251, 0.7843, 0.4612]], "relaxed_in": "r²SCAN+rVV10", "starting_structure": "a measured one from the Crystallography Open Database"}, "ground_state": {"method": "r²SCAN+rVV10", "program": "dft", "energy_above_hull_meV_per_atom": 147, "magnetic_order": "none"}, "run_times": {"this_property": ["HSE06 single point (36 atoms, 8 k-points): 13 s on 16 vCPUs (AMD EPYC).", "HSE06 DFPT permittivity and Born charges with their ground state (36 atoms, 8 k-points, further k-points of its own for the field's response): 41 s on 16 vCPUs (AMD EPYC).", "Together these used 14 vCPU-minutes."]}}